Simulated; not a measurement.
{"series": "HfO2 with n Al on cation sites, n Y on cation sites and n anion vacancies, in a cell of 32 formula units, stress-free", "what_changes": "the number n", "about": "These values are gathered from the members' own records, and the series may have further members that aren't given here. A pair of members is compared in the methods that have both. The methods disagree on it if two put it in opposite orders, each by more than any stated margin, and it's otherwise too close to tell if one is within that margin. Signs are counted likewise. A percentage is null where the mean size is within the margin. Agreement between methods doesn't show that they're right.", "quantities": [{"quantity": "the monoclinic (P2₁/c) phase's energy over the polar phase's, in meV per formula unit", "methods_and_checks": ["DFT, from structures that the learned potential PET-MAD proposed. Each semilocal functional has its own relaxations, and any other method is a single point on those of r²SCAN+rVV10. The nearest checks against measurements follow, for r²SCAN+rVV10. The tetragonal phase's energy over the monoclinic's at 0 K, against the heats of that change in hot HfO2 and ZrO2: 28% too high on 2 values (mark 30%); the change is 98% off. This missed our marks. Whether the dopants with which one lab found a high remanent polarisation (Y, La, Sr, Ba, Nd, Sm and Er) favour polar over monoclinic HfO2, at 6.25%, more than those with a low one (Al, Ga, In, Mg, Co and Ni): 42 of 42 pairs go the right way. This met our marks. The order within either group wasn't tested. Which way HfO2's phases move with more Y, Sr, Ba, Mg or Ce, against experiment: 5 of 6 go the right way. This met our marks. The wrong one is Mg's."], "members": [{"member": "n = 0 (Hf32O64)", "r²SCAN+rVV10": -44.2, "r²SCAN": -61.7, "PBEsol": -60.8, "LDA": -49.6, "HSE06": -69.3, "RPA@r²SCAN": -45.1}, {"member": "n = 1 (Hf30AlYO63)", "r²SCAN+rVV10": -43.3, "r²SCAN": -56.5, "PBEsol": -57.9, "LDA": -49.0, "HSE06": -62.8}, {"member": "n = 2 (Hf28Al2Y2O62)", "note": "The polar phase isn't kept in LDA. Its own record lists a doubt. The cell that is listed as the polar phase is strongly distorted, and lies 40% of the way to the tetragonal phase.", "r²SCAN": -49.8, "PBEsol": -49.0, "HSE06": -59.1}]}, {"quantity": "the tetragonal (P4₂/nmc) phase's energy over the polar phase's, in meV per formula unit", "methods_and_checks": ["DFT, from structures that the learned potential PET-MAD proposed. Each semilocal functional has its own relaxations, and any other method is a single point on those of r²SCAN+rVV10. The nearest checks against measurements follow, for r²SCAN+rVV10. The tetragonal phase's energy over the monoclinic's at 0 K, against the heats of that change in hot HfO2 and ZrO2: 28% too high on 2 values (mark 30%); the change is 98% off. This missed our marks. Whether the dopants with which one lab found a high remanent polarisation (Y, La, Sr, Ba, Nd, Sm and Er) favour polar over monoclinic HfO2, at 6.25%, more than those with a low one (Al, Ga, In, Mg, Co and Ni): 42 of 42 pairs go the right way. This met our marks. The order within either group wasn't tested. Which way HfO2's phases move with more Y, Sr, Ba, Mg or Ce, against experiment: 5 of 6 go the right way. This met our marks. The wrong one is Mg's."], "members": [{"member": "n = 0 (Hf32O64)", "r²SCAN+rVV10": 81.3, "r²SCAN": 82.7, "PBEsol": 75.3, "LDA": 68.3, "HSE06": 77.2, "RPA@r²SCAN": 74.4}, {"member": "n = 1 (Hf30AlYO63)", "note": "Its own record lists a doubt. The cell that is listed as tetragonal is so only on average. It has distorted with the cell's own period, and only 57% of the Hf and Zr that could have eight bonds keep them. An undistorted tetragonal phase would lie higher.", "r²SCAN+rVV10": 26.3, "r²SCAN": 26.4, "PBEsol": 25.0, "LDA": 20.5, "HSE06": 23.4}, {"member": "n = 2 (Hf28Al2Y2O62)", "note": "The polar phase isn't kept in LDA. Its own record lists a doubt. The cell that is listed as the polar phase is strongly distorted, and lies 40% of the way to the tetragonal phase. The cell that is listed as tetragonal is so only on average. It has distorted with the cell's own period, and only 33% of the Hf and Zr that could have eight bonds keep them. An undistorted tetragonal phase would lie higher. In r²SCAN, the tetragonal phase distorted past our own limits for counting it as that phase.", "PBEsol": -39.6, "HSE06": -44.5}]}, {"quantity": "the polar phase's gap, in eV", "methods_and_checks": ["DFT, from structures that the learned potential PET-MAD proposed. Each semilocal functional has its own relaxations, and any other method is a single point on those of r²SCAN+rVV10. The gap counts a defect's level. The nearest checks against measurements follow. The HSE06 gap, against a film of Hf0.5Zr0.5O2: 6% too high on 1 value (mark 10%). This met our marks."], "members": [{"member": "n = 0 (Hf32O64)", "r²SCAN+rVV10": 4.98, "r²SCAN": 4.98, "PBEsol": 4.38, "LDA": 4.37, "HSE06": 6.14, "G₀W₀@r²SCAN": 6.47}, {"member": "n = 1 (Hf30AlYO63)", "r²SCAN+rVV10": 4.22, "r²SCAN": 4.33, "PBEsol": 3.79, "LDA": 3.73, "HSE06": 5.41}, {"member": "n = 2 (Hf28Al2Y2O62)", "note": "The polar phase isn't kept in LDA. Its own record lists a doubt. The cell that is listed as the polar phase is strongly distorted, and lies 40% of the way to the tetragonal phase.", "r²SCAN+rVV10": 4.64, "r²SCAN": 4.67, "PBEsol": 4.1, "HSE06": 5.77}], "agreement": {"margin": 0.03, "all methods": {"on_each_member's_sign": {"agree": 3, "disagree": 0}, "on_each_pair's_order": {"agree": 3, "disagree": 0}}, "r²SCAN against r²SCAN+rVV10": {"on_each_member's_sign": {"agree": 3, "disagree": 0}, "on_each_pair's_order": {"agree": 3, "disagree": 0}, "mean_difference": 0.0467, "mean_absolute_difference_as_percent_of_the_mean_size": 1.0, "mean_absolute_difference_in_changes_between_members_as_percent_of_their_mean_size": 14.5}, "PBEsol against r²SCAN+rVV10": {"on_each_member's_sign": {"agree": 3, "disagree": 0}, "on_each_pair's_order": {"agree": 3, "disagree": 0}, "mean_difference": -0.523, "mean_absolute_difference_as_percent_of_the_mean_size": 11.3, "mean_absolute_difference_in_changes_between_members_as_percent_of_their_mean_size": 22.4}, "HSE06 against r²SCAN+rVV10": {"on_each_member's_sign": {"agree": 3, "disagree": 0}, "on_each_pair's_order": {"agree": 3, "disagree": 0}, "mean_difference": 1.16, "mean_absolute_difference_as_percent_of_the_mean_size": 25.1, "mean_absolute_difference_in_changes_between_members_as_percent_of_their_mean_size": 7.9}, "LDA against r²SCAN+rVV10": {"on_each_member's_sign": {"agree": 2, "disagree": 0}, "on_each_pair's_order": {"agree": 1, "disagree": 0}, "mean_difference": -0.55, "mean_absolute_difference_as_percent_of_the_mean_size": 12.0, "mean_absolute_difference_in_changes_between_members_as_percent_of_their_mean_size": 15.8}}}, {"quantity": "the barrier to uniform reversal by the tetragonal structure, in meV per formula unit", "methods_and_checks": ["DFT, from structures that the learned potential PET-MAD proposed. Each semilocal functional has its own relaxations, and any other method is a single point on those of r²SCAN+rVV10. A barrier is its top over the starting state, so it leaves out the larger climb from any lower structure on the way. Barriers have no measured values. The nearest checks against measurements follow, for r²SCAN+rVV10. The steepest slope of a uniform reversal's energy against its polarisation, on the route where it's least, against the coercive fields along c of (111) HfO2 films with Ce, Y or Zr: 7.7 times as large on 5 values (mark 50%). This missed our marks. Films switch by nuclei and moving walls."], "members": [{"member": "n = 0 (Hf32O64)", "r²SCAN+rVV10": 85.6, "r²SCAN": 84.6, "PBEsol": 79.8, "LDA": 78.9, "HSE06": 80.2, "RPA@r²SCAN": 83.9}, {"member": "n = 1 (Hf30AlYO63)", "r²SCAN+rVV10": 59.0, "r²SCAN": 55.6, "PBEsol": 56.3, "LDA": 58.6, "HSE06": 52.7}, {"member": "n = 2 (Hf28Al2Y2O62)", "note": "No value, as the reversed state relaxed to a structure nearer to the tetragonal phase."}], "agreement": {"margin": 2.0, "all methods": {"on_each_member's_sign": {"agree": 2, "disagree": 0}, "on_each_pair's_order": {"agree": 1, "disagree": 0}}, "r²SCAN against r²SCAN+rVV10": {"on_each_member's_sign": {"agree": 2, "disagree": 0}, "on_each_pair's_order": {"agree": 1, "disagree": 0}, "mean_difference": -2.2, "mean_absolute_difference_as_percent_of_the_mean_size": 3.0, "mean_absolute_difference_in_changes_between_members_as_percent_of_their_mean_size": 9.0}, "PBEsol against r²SCAN+rVV10": {"on_each_member's_sign": {"agree": 2, "disagree": 0}, "on_each_pair's_order": {"agree": 1, "disagree": 0}, "mean_difference": -4.25, "mean_absolute_difference_as_percent_of_the_mean_size": 5.9, "mean_absolute_difference_in_changes_between_members_as_percent_of_their_mean_size": 11.7}, "LDA against r²SCAN+rVV10": {"on_each_member's_sign": {"agree": 2, "disagree": 0}, "on_each_pair's_order": {"agree": 1, "disagree": 0}, "mean_difference": -3.55, "mean_absolute_difference_as_percent_of_the_mean_size": 4.9, "mean_absolute_difference_in_changes_between_members_as_percent_of_their_mean_size": 23.7}, "HSE06 against r²SCAN+rVV10": {"on_each_member's_sign": {"agree": 2, "disagree": 0}, "on_each_pair's_order": {"agree": 1, "disagree": 0}, "mean_difference": -5.85, "mean_absolute_difference_as_percent_of_the_mean_size": 8.1, "mean_absolute_difference_in_changes_between_members_as_percent_of_their_mean_size": 3.4}}}, {"quantity": "the barrier to uniform reversal across the cation planes, in meV per formula unit", "methods_and_checks": ["DFT, from structures that the learned potential PET-MAD proposed. Each semilocal functional has its own relaxations, and any other method is a single point on those of r²SCAN+rVV10. A barrier is its top over the starting state, so it leaves out the larger climb from any lower structure on the way. Barriers have no measured values. The nearest checks against measurements follow, for r²SCAN+rVV10. The steepest slope of a uniform reversal's energy against its polarisation, on the route where it's least, against the coercive fields along c of (111) HfO2 films with Ce, Y or Zr: 7.7 times as large on 5 values (mark 50%). This missed our marks. Films switch by nuclei and moving walls."], "members": [{"member": "n = 0 (Hf32O64)", "r²SCAN+rVV10": 167.7, "r²SCAN": 182.0, "PBEsol": 170.5, "LDA": 166.2, "HSE06": 200.1, "RPA@r²SCAN": 180.2}, {"member": "n = 1 (Hf30AlYO63)", "r²SCAN+rVV10": 148.0, "r²SCAN": 161.3, "PBEsol": 148.5, "LDA": 143.7, "HSE06": 177.0}, {"member": "n = 2 (Hf28Al2Y2O62)", "note": "The polar phase isn't kept in LDA. Its own record lists a doubt. The cell that is listed as the polar phase is strongly distorted, and lies 40% of the way to the tetragonal phase.", "r²SCAN": 174.1, "PBEsol": 157.3, "HSE06": 187.5}]}, {"quantity": "the barrier on the lowest free path found, in meV per formula unit", "methods_and_checks": ["DFT, from structures that the learned potential PET-MAD proposed. Each semilocal functional has its own relaxations, and any other method is a single point on those of r²SCAN+rVV10. A barrier is its top over the starting state, so it leaves out the larger climb from any lower structure on the way. On a free path the rows of atoms needn't reverse in step, so its barrier depends on the cell's size. The main method is r²SCAN+rVV10. The other methods have only the saddle that is highest in the main one. Barriers have no measured values. The nearest checks against measurements follow, for r²SCAN+rVV10. The steepest slope of a uniform reversal's energy against its polarisation, on the route where it's least, against the coercive fields along c of (111) HfO2 films with Ce, Y or Zr: 7.7 times as large on 5 values (mark 50%). This missed our marks. Films switch by nuclei and moving walls."], "members": [{"member": "n = 0 (Hf32O64)", "r²SCAN+rVV10": 60.9, "r²SCAN": 65.4, "PBEsol": 60.0, "LDA": 59.7}, {"member": "n = 1 (Hf30AlYO63)", "note": "Its own record lists a doubt. In LDA no saddle was found near the free path's top, so it has no value there.", "r²SCAN": 43.4, "PBEsol": 42.5, "HSE06": 39.4}, {"member": "n = 2 (Hf28Al2Y2O62)", "note": "The polar phase isn't kept in LDA. Not every route had a reversed state to search towards. Its own record lists a doubt. The cell that is listed as the polar phase is strongly distorted, and lies 40% of the way to the tetragonal phase.", "r²SCAN": 26.0, "PBEsol": 26.1, "HSE06": 26.1}]}, {"quantity": "the polarisation that reverses by the tetragonal structure, in μC/cm²", "methods_and_checks": ["DFT, from structures that the learned potential PET-MAD proposed. Each semilocal functional has its own relaxations, and any other method is a single point on those of r²SCAN+rVV10. The nearest checks against measurements follow, for r²SCAN+rVV10. The polarisation by the tetragonal route, against spontaneous ones inferred from Y-doped HfO2 films: 12% off on 3 values (mark 20%). This met our marks. That polarisation, against √3 times the remanent one of (111) HfO2 films with Ce, Y or Zr: 2.1 times as large on 5 values (mark 20%); the changes are 46% off; 2 of 2 go the right way. This missed our marks. A remanent value counts only the part of a film that is polar and switches."], "members": [{"member": "n = 0 (Hf32O64)", "r²SCAN+rVV10": 53.9, "r²SCAN": 52.2, "PBEsol": 54.4, "LDA": 56.9}, {"member": "n = 1 (Hf30AlYO63)", "r²SCAN+rVV10": 48.0, "r²SCAN": 46.0, "PBEsol": 48.5, "LDA": 50.9}, {"member": "n = 2 (Hf28Al2Y2O62)", "note": "No value, as the reversed state relaxed to a structure nearer to the tetragonal phase."}], "agreement": {"margin": 0.3, "all methods": {"on_each_member's_sign": {"agree": 2, "disagree": 0}, "on_each_pair's_order": {"agree": 1, "disagree": 0}}, "r²SCAN against r²SCAN+rVV10": {"on_each_member's_sign": {"agree": 2, "disagree": 0}, "on_each_pair's_order": {"agree": 1, "disagree": 0}, "mean_difference": -1.85, "mean_absolute_difference_as_percent_of_the_mean_size": 3.6, "mean_absolute_difference_in_changes_between_members_as_percent_of_their_mean_size": 5.1}, "PBEsol against r²SCAN+rVV10": {"on_each_member's_sign": {"agree": 2, "disagree": 0}, "on_each_pair's_order": {"agree": 1, "disagree": 0}, "mean_difference": 0.5, "mean_absolute_difference_as_percent_of_the_mean_size": 1.0, "mean_absolute_difference_in_changes_between_members_as_percent_of_their_mean_size": 0.0}, "LDA against r²SCAN+rVV10": {"on_each_member's_sign": {"agree": 2, "disagree": 0}, "on_each_pair's_order": {"agree": 1, "disagree": 0}, "mean_difference": 2.95, "mean_absolute_difference_as_percent_of_the_mean_size": 5.8, "mean_absolute_difference_in_changes_between_members_as_percent_of_their_mean_size": 1.7}}}, {"quantity": "the polarisation that reverses across the cation planes, in μC/cm²", "methods_and_checks": ["DFT, from structures that the learned potential PET-MAD proposed. Each semilocal functional has its own relaxations, and any other method is a single point on those of r²SCAN+rVV10. The nearest checks against measurements follow, for r²SCAN+rVV10. The polarisation by the tetragonal route, against spontaneous ones inferred from Y-doped HfO2 films: 12% off on 3 values (mark 20%). This met our marks. That polarisation, against √3 times the remanent one of (111) HfO2 films with Ce, Y or Zr: 2.1 times as large on 5 values (mark 20%); the changes are 46% off; 2 of 2 go the right way. This missed our marks. A remanent value counts only the part of a film that is polar and switches."], "members": [{"member": "n = 0 (Hf32O64)", "r²SCAN+rVV10": 68.2, "r²SCAN": 69.3, "PBEsol": 67.7, "LDA": 67.4}, {"member": "n = 1 (Hf30AlYO63)", "r²SCAN+rVV10": 70.4, "r²SCAN": 71.8, "PBEsol": 70.0, "LDA": 69.5}, {"member": "n = 2 (Hf28Al2Y2O62)", "note": "The polar phase isn't kept in LDA. Its own record lists a doubt. The cell that is listed as the polar phase is strongly distorted, and lies 40% of the way to the tetragonal phase.", "r²SCAN": 84.9, "PBEsol": 83.9}]}]}